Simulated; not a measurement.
{"formula": "EuAuAl", "space_group": "Pnma", "property": "electric field gradients and quadrupole couplings", "method": {"name": "r²SCAN", "program": "dft", "known_error": "These runs use the DFT code's usual PAW data, as the ground state did."}, "notes": ["The gradients are for atoms at rest. Vzz is the tensor's principal value of largest size. A coupling is the size of eQVzz/h, for the isotope's tabulated quadrupole moment Q (Stone, IAEA, INDC(NDS)-0833, 2021).", "Spin–orbit coupling is left out, which can move the gradients at and beside Eu and Au. In our tests it moved some heavy elements' by next to nothing, and Bi's in Bi₂Se₃ by over half.", "We haven't compared a gradient at Eu with measurement, so the known error doesn't cover it.", "The gradients are those of the magnetic state, whose order, uneven filling of the orbitals or slight distortion can give a site a gradient or an asymmetry that the structure's symmetry forbids. Where it makes a site's atoms differ, the largest is given. An NQR line leaves out the hyperfine field of that order, which would split it.", "The remaining notes are on the crystal's structure and ground state.", "r²SCAN puts Eu's filled 4f levels too high, which narrows the gap of a compound of divalent Eu or closes it, and its volume can be 5% too small.", "r²SCAN can choose the wrong magnetic order in a metal."], "caution": "Some of these results are doubtful; see the notes after them.", "structure": {"cell": {"a": 7.517, "b": 4.625, "c": 7.715}, "sites": [["Eu", "4c", 0.0151, 0.25, 0.1831], ["Au", "4c", 0.2984, 0.25, 0.8925], ["Al", "4c", 0.1576, 0.25, 0.5728]], "relaxed_in": "r²SCAN", "starting_structure": "a calculated one from the Materials Project"}, "values": {"sites": {"Eu": {"Vzz_1e21_V_per_m2": 9.59, "asymmetry": 0.36, "isotope": "151Eu", "quadrupole_coupling_size_MHz": 209, "highest_NQR_line_MHz": 61.3}, "Au": {"Vzz_1e21_V_per_m2": 23.0, "asymmetry": 0.25, "Vzz_axis": "at 73° to its shortest bond (to Al)", "isotope": "197Au", "quadrupole_coupling_size_MHz": 304, "highest_NQR_line_MHz": 154}, "Al": {"Vzz_1e21_V_per_m2": -0.94, "asymmetry": 0.74, "isotope": "27Al", "quadrupole_coupling_size_MHz": 3.32, "highest_NQR_line_MHz": 0.916}}}, "ground_state": {"method": "r²SCAN", "program": "dft", "energy_above_hull_meV_per_atom": 0, "magnetic_order": "antiferromagnetic"}, "notes_on_the_results": {"notes": ["By Löwdin's projections in the DFT code, Au's d orbitals hold 9.54 electrons, and dxy + dx²−y² − (dxz + dyz)/2 − dz² is −0.01, with z along the axis of Vzz. These counts move charge from anions to cations, so they compare only between sites with like neighbours, and to about 0.03 electron. A positive imbalance makes Vzz more positive, but uneven p orbitals, which aren't counted, often outweigh it.", "The gradient at Au is less sure than the known error says. Those of linear gold(I) were 11 to 38% too small, and those of square-planar gold(III) up to 1.9 mm/s off, most of all where the measured one is near zero.", "At Eu and Al, a coarser mesh of k-points may change the gradient by up to a quarter, or by 0.04 × 10²¹ V/m² where it is small.", "The remaining notes are on the crystal's structure and ground state.", "Learned potentials relaxed some other structures of this formula and put them higher, and DFT didn't calculate them, so one may still be lower.", "In its magnetic order, a distortion strains the crystal by up to 0.3%, which is averaged out in the structure that is given.", "Spin–orbit coupling takes the ground state's density of states at the Fermi level from 0.57 to 0.86 per eV per atom. So large a change may come from a sharp peak, and is then unreliable."]}, "run_times": {"this_property": ["r²SCAN single point with electric field gradients (24 atoms, 360 k-points, spin-polarised): 3.0 min on 16 vCPUs (Intel Xeon).", "r²SCAN single point with electric field gradients on a coarser k-mesh as a check (24 atoms, 160 k-points, spin-polarised): 3.0 min on 16 vCPUs (Intel Xeon).", "r²SCAN single point (24 atoms, 192 k-points, spin-polarised): 2.1 min on 16 vCPUs (AMD EPYC).", "Together these used 2.1 vCPU-hours."]}}